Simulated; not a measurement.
{"formula": "TaV2Ge6", "space_group": "C222", "property": "orbital make-up of the electronic states", "method": {"name": "r²SCAN, with Löwdin's projections of the states", "program": "our DFT code", "known_error": "In our tests on 61 crystals, our DFT code and VASP agreed within 0.05 eV on a centre and 1 point on a share nine times in ten, but another choice of orbitals often changes a share by 10 to 60% of itself, and typically moves a centre by 0.1 eV, or by 0.3 for an early metal's d and 0.7 for a metal's p."}, "notes": ["Our DFT code projects the states on free atoms' orbitals, made orthogonal by Löwdin's method, and our own script averages over energy, so counts and shares are approximate.", "A shell's centre is the mean energy of the middle 80% of its filled states, over all its element's atoms, and its marks are the means around their 10% and 90% points. Its count includes its share of the bonds, so a formally empty shell has one too.", "Energies are from the Fermi level, and states are counted down to −17 eV. A shell may have gaps between its marks, so its centre is a mean and needn't be a level. Weight in a distant band can pull a mark far out, and the centre too.", "Densities of states are of both spins, and are converged to about 5%, except beside narrow peaks and in dips. Those at the Fermi level are averaged over about 0.1 eV, so beside a steep edge they take in its tail.", "The rest of the states lies in shells that aren't named, such as most elements' outer s, or in no orbital, as between the atoms. Most metals' empty p shells aren't projected on, so their neighbours' counts and shares take in part of that weight.", "These states are calculated without spin–orbit coupling, which would split Ta 5d."], "caution": "The crystal's structure or ground state is in some doubt; see the notes after the results.", "structure": {"cell": {"a": 4.87, "b": 8.374, "c": 6.633}, "sites": [["Ta", "2a", 0, 0, 0], ["V", "4k", 0.25, 0.25, 0.6697], ["Ge", "4g", 0, 0.3348, 0], ["Ge", "8l", 0.2447, 0.4144, 0.339]], "relaxed_in": "r²SCAN", "starting_structure": "a calculated one from the Alexandria database"}, "values": {"filled_shells": {"Ta 5d": {"electrons_per_atom": 4.3, "centre_eV": -2.93, "lower_mark_eV": -7.9, "upper_mark_eV": -0.8}, "V 3d": {"electrons_per_atom": 4.1, "centre_eV": -1.84, "lower_mark_eV": -5.1, "upper_mark_eV": -0.4}, "Ge 4s": {"electrons_per_atom": 1.4, "centre_eV": -8.95, "lower_mark_eV": -12.7, "upper_mark_eV": -3.4}, "Ge 4p": {"electrons_per_atom": 2.7, "centre_eV": -4.41, "lower_mark_eV": -10.2, "upper_mark_eV": -1.5}}, "states_at_the_fermi_level_per_eV_per_atom": 0.38, "mean_states_per_eV_per_atom_in_ranges_from_the_fermi_level": {"−1.5 to 0 eV": 0.43, "−0.3 to 0 eV": 0.39, "0 to 0.3 eV": 0.49, "0 to 1.5 eV": 0.54}, "shares_at_the_fermi_level_percent": {"V 3d": 63, "Ta 5d": 18, "Ge 4p": 15, "Ge 4s": 2, "the rest": 2}, "states_at_the_fermi_level_per_eV_per_atom_of_its_element": {"Ta 5d": 0.6, "V 3d": 1.06, "Ge 4s": 0.014, "Ge 4p": 0.083}}, "ground_state": {"method": "r²SCAN", "program": "our DFT code", "energy_above_hull_meV_per_atom": 92, "magnetic_order": "ferromagnetic", "kind_of_order_is_decided_in_this_method": false}, "notes_on_the_results": {"notes": ["Within 1.5 eV of the Fermi level the density of states, per eV and atom and averaged over about 0.1 eV, is highest (0.93) at +1.45 eV. Within 1.5 eV of the Fermi level it is lowest (0.30) at +0.55 eV.", "The remaining notes are on the crystal's structure and ground state.", "The magnetic order is undecided, since the lowest states are too close to rank with confidence. DFT often gives a metal weak moments that the real one lacks, so this one's may not be real."]}, "run_times": {"this_property": ["Our DFT code, r²SCAN single point with density of states (9 atoms, 486 k-points, 2,560-point k-mesh for the density of states, spin-polarised): 1.9 min on 16 vCPUs (AMD EPYC)."]}}